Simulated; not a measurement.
{"material": "amorphous In₆₁Sn₃₉ oxide", "family": "amorphous oxide semiconductors", "design": {"base": "Sn", "second": "In", "second_percent": 61, "third": null, "third_percent": 0, "fourth": null, "fourth_percent": 0}, "nominal_atomic_percent": {"In": 22.63, "O": 62.89, "Sn": 14.47}, "method": "One cell of this glass, which learned potentials quenched from the melt and DFT then relaxed. One cell's values scatter about the glass's. Springs kept the hot anions from pairing. So fast a quench leaves more disorder than a real glass has, and the composition may really crystallise or unmix. VASP then calculated the cells in r²SCAN+rVV10 at one k-point, without spin. A cell counts as relaxed if no force is over 0.15 eV/Å. A learned potential proposes how the ions follow a strain or a field, and directions in which it slides are pinned. That can leave one cell's modulus a fifth too high. The moduli are Voigt's averages, an upper bound. Neighbours are counted within 1.32 times the cation's usual distance to its three nearest anions, and their means are over the cations. The mean bond length averages each kind of bond's median. The formation energy is from the elements' crystals and molecules, whose runs had their own cutoff and k-meshes, with no correction. The electrons' responses are plain r²SCAN's. ε∞ is from our DFT code, by perturbation theory on a 3×3×3 mesh, with the cells as VASP had relaxed them. The ions' part of κ is VASP's, with Born charges from a finite field at one k-point. The spectrum is VASP's, of independent electrons on a 3×3×3 mesh, with the empty bands raised by HSE06's shift. Tauc's line is fitted where α is 30,000 to 200,000 per cm, and no gap is given where it ends well below the cells' lowest transitions. The index is at 633 nm, from our DFT code's ε∞, with that spectrum's dispersion.", "check_against_measurements": {"summary": "Against measurements on dense films and bulk glasses of oxides and oxynitrides, this method's mean error, and its root-mean-square error in a change, were: density 1% low and 5% (45 cases); Young's modulus 18% low and 21% (29 cases); index 1% high and 3% (34 cases); dielectric constant κ 3% low and 37% (76 cases); Tauc gap 13% low and 23% (31 cases, and 1 with no value). Over amorphous materials of all sorts, they were 1% high and 2% for 50 bond lengths, and 1% high and 13% for 53 coordination numbers. No formation energy or thermal conductivity was compared. Those cases had ε∞ from VASP's finite field at one k-point, so the index and κ with our DFT code's ε∞ haven't been compared with measurements.", "properties": {"density": {"bar": "met", "least_change_taken_as_resolved": "12%"}, "Young's modulus": {"bar": "missed, with an error in a change of 21% (23% among films), against a bar of 11% and 64% for predicting no change", "least_change_taken_as_resolved": "26%"}, "refractive index": {"bar": "missed, with an error in a change of 4.1% among films, against a bar of 3.5% and 19% for predicting no change", "least_change_taken_as_resolved": "7%"}, "dielectric constant κ": {"bar": "missed, with an error in a change of 37% (45% among films), against a bar of 15% and 90% for predicting no change", "least_change_taken_as_resolved": "57%"}, "mean bond length": {"bar": "missed, with an error in a change of 2.7% among films, against a bar of 2% and 22% for predicting no change", "least_change_taken_as_resolved": "4%"}, "mean coordination number": {"bar": "missed, with an error in a change of 13% (15% among films), against a bar of 10% and 69% for predicting no change", "least_change_taken_as_resolved": "17%"}}}, "atoms_in_the_cell": {"In": 22, "O": 61, "Sn": 14}, "density_g_per_cm3": 6.692, "youngs_modulus_gpa": 109.04, "mean_coordination": 5.611, "mean_bond_length_angstrom": 2.111, "formation_energy_ev_per_atom": -1.776, "static_dielectric_constant": 15.475, "refractive_index": 2.176, "bulk_modulus_gpa": 101.379, "shear_modulus_gpa": 41.28, "electronic_dielectric_constant": 4.402, "hse06_gap_between_levels_at_gamma_ev": 2.078, "failures": [], "structure_from_the_learned_potential": {"cubic_cell_side_angstrom": 10.875, "positions_angstrom": {"In": [[5.171, 8.089, 7.42], [2.928, 3.227, 1.787], [7.116, 6.626, 9.966], [6.702, 6.619, 4.347], [10.494, 3.319, 2.806], [5.644, 4.464, 7.338], [0.217, 0.334, 6.29], [5.975, 3.36, 4.158], [3.828, 5.091, 10.213], [1.971, 5.992, 7.485], [2.914, 4.828, 4.423], [3.041, 0.876, 4.093], [5.777, 0.521, 6.909], [1.719, 7.843, 10.807], [8.432, 2.594, 9.429], [8.232, 8.965, 6.148], [4.394, 6.919, 2.012], [7.805, 8.637, 1.478], [8.967, 0.537, 3.485], [10.207, 0.198, 0.396], [4.301, 1.851, 9.773], [2.557, 8.298, 5.1]], "O": [[4.449, 9.873, 8.094], [4.023, 1.529, 7.677], [1.278, 9.046, 9.08], [8.31, 6.653, 0.993], [9.911, 4.277, 9.207], [9.968, 9.497, 7.072], [10.371, 1.82, 9.986], [5.738, 6.352, 8.351], [1.296, 5.544, 5.504], [2.533, 6.424, 9.457], [10.111, 1.476, 2.017], [2.423, 1.23, 2.106], [9.254, 9.759, 9.864], [3.287, 5.263, 1.364], [5.56, 5.977, 0.352], [0.54, 7.949, 4.506], [6.795, 8.678, 10.554], [7.256, 10.58, 2.428], [9.623, 1.669, 7.045], [3.701, 6.753, 3.974], [0.792, 7.351, 1.854], [2.03, 9.977, 6.334], [7.975, 0.969, 0.101], [6.419, 4.95, 5.488], [0.072, 4.285, 0.805], [8.646, 7.287, 4.932], [1.077, 9.9, 1.012], [1.392, 1.162, 7.996], [10.838, 6.785, 7.418], [1.533, 3.862, 3.196], [9.049, 2.551, 4.224], [5.007, 2.767, 0.817], [7.583, 10.565, 4.971], [10.686, 10.591, 4.299], [2.886, 0.297, 10.197], [5.491, 0.249, 10.569], [6.077, 8.322, 5.453], [1.514, 3.988, 8.13], [7.011, 1.25, 8.493], [4.908, 3.746, 9.105], [9.856, 5.383, 3.07], [6.167, 8.108, 2.802], [3.617, 4.232, 6.407], [7.002, 2.66, 2.416], [8.472, 7.134, 8.417], [9.558, 9.526, 2.053], [6.923, 9.543, 7.711], [7.793, 3.989, 7.74], [3.517, 8.471, 0.852], [6.037, 5.191, 2.892], [7.632, 4.253, 10.546], [4.765, 0.021, 2.412], [10.665, 7.072, 10.248], [3.354, 7.334, 6.726], [2.473, 9.67, 3.403], [1.718, 1.848, 5.361], [4.007, 3.0, 3.753], [2.557, 3.171, 10.535], [9.505, 4.76, 5.923], [6.545, 2.31, 5.876], [4.71, 0.004, 5.122]], "Sn": [[10.425, 6.244, 4.811], [6.42, 4.272, 1.173], [7.247, 10.401, 9.568], [8.498, 2.902, 6.087], [0.491, 9.194, 2.904], [5.942, 9.867, 3.918], [10.251, 8.382, 8.709], [9.339, 5.446, 7.788], [2.553, 10.4, 8.27], [3.083, 10.424, 1.207], [0.671, 3.384, 9.905], [6.269, 1.093, 1.326], [10.238, 6.126, 1.145], [2.475, 2.627, 7.016]]}}, "structure_relaxed_by_dft": {"cubic_cell_side_angstrom": 10.862, "positions_angstrom": {"In": [[5.162, 8.086, 7.423], [2.931, 3.231, 1.78], [7.097, 6.611, 9.945], [6.681, 6.609, 4.347], [10.496, 3.301, 2.803], [5.637, 4.453, 7.327], [0.21, 0.347, 6.286], [5.973, 3.353, 4.15], [3.829, 5.083, 10.196], [1.969, 5.989, 7.479], [2.919, 4.835, 4.413], [3.022, 0.895, 4.09], [5.776, 0.524, 6.878], [1.711, 7.831, 10.805], [8.433, 2.58, 9.398], [8.219, 8.953, 6.142], [4.39, 6.91, 2.001], [7.789, 8.613, 1.473], [8.943, 0.54, 3.486], [10.185, 0.185, 0.396], [4.309, 1.841, 9.744], [2.567, 8.301, 5.096]], "O": [[4.44, 9.879, 8.076], [4.034, 1.55, 7.639], [1.268, 9.037, 9.08], [8.287, 6.622, 0.99], [9.913, 4.275, 9.195], [9.949, 9.504, 7.066], [10.365, 1.799, 9.967], [5.711, 6.337, 8.345], [1.303, 5.538, 5.498], [2.518, 6.413, 9.458], [10.092, 1.467, 2.011], [2.415, 1.24, 2.098], [9.229, 9.744, 9.844], [3.262, 5.27, 1.36], [5.555, 5.96, 0.356], [0.548, 7.933, 4.502], [6.782, 8.657, 10.535], [7.244, 10.56, 2.425], [9.6, 1.681, 7.065], [3.718, 6.756, 3.974], [0.778, 7.333, 1.859], [2.015, 9.968, 6.329], [7.964, 0.964, 0.099], [6.44, 4.937, 5.487], [0.082, 4.27, 0.798], [8.635, 7.27, 4.931], [1.075, 9.881, 1.014], [1.396, 1.175, 7.993], [10.827, 6.787, 7.414], [1.54, 3.857, 3.198], [9.053, 2.55, 4.225], [5.015, 2.771, 0.821], [7.553, 10.553, 4.969], [10.661, 10.574, 4.297], [2.888, 0.295, 10.184], [5.481, 0.237, 10.561], [6.051, 8.312, 5.443], [1.512, 3.987, 8.119], [6.984, 1.254, 8.485], [4.914, 3.738, 9.096], [9.837, 5.367, 3.063], [6.153, 8.091, 2.794], [3.622, 4.241, 6.397], [7.018, 2.645, 2.419], [8.447, 7.131, 8.388], [9.542, 9.494, 2.052], [6.911, 9.526, 7.7], [7.783, 3.993, 7.736], [3.519, 8.464, 0.847], [6.031, 5.178, 2.89], [7.647, 4.241, 10.528], [4.76, 0.027, 2.401], [10.633, 7.065, 10.238], [3.34, 7.346, 6.738], [2.476, 9.664, 3.396], [1.691, 1.861, 5.354], [4.004, 2.987, 3.755], [2.566, 3.158, 10.514], [9.519, 4.746, 5.923], [6.545, 2.3, 5.862], [4.687, 0.003, 5.106]], "Sn": [[10.417, 6.228, 4.799], [6.44, 4.266, 1.173], [7.224, 10.385, 9.553], [8.489, 2.912, 6.08], [0.487, 9.177, 2.907], [5.919, 9.847, 3.905], [10.232, 8.376, 8.695], [9.332, 5.445, 7.781], [2.539, 10.384, 8.263], [3.077, 10.414, 1.209], [0.679, 3.363, 9.888], [6.266, 1.093, 1.324], [10.218, 6.104, 1.14], [2.475, 2.635, 6.999]]}}, "run_times": ["r²SCAN response to a field in our DFT code, 4 runs (97 atoms): 27 to 28 s each on one H100."]}